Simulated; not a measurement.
{"formula": "CaPaF6", "space_group": "Fm-3m", "property": "band gap", "method": {"name": "HSE06, without phonons or spin–orbit coupling", "program": "dft", "known_error": "We have no test on such magnets, and in our tests on four magnetic dioxides of actinides HSE06 missed the measured gap by 0.3 eV on average."}, "notes": ["The least direct gap is taken within one spin.", "Spin–orbit coupling, which is left out, splits a partly filled f shell, and may change this gap markedly.", "The remaining notes are on the crystal's structure and ground state.", "Few compounds of Pa have been made, so a missing competing phase is likelier than usual.", "A partly filled 5f shell has several states in r²SCAN, and a calculation can end in one that is up to 0.1 eV per atom above the lowest, with another gap and another ranking of the magnetic orders.", "r²SCAN puts the filled 5f levels of protactinium too high and the empty ones too low, so the real gap may be much wider than r²SCAN's, as it was by 1.5 to 2 eV in our tests of three dioxides.", "r²SCAN can choose the wrong magnetic order, or give one to a crystal that really has none."], "caution": "The crystal's structure or ground state is in some doubt; see the notes after the results.", "structure": {"cell": {"a": 8.911}, "sites": [["Ca", "4a", 0, 0, 0], ["Pa", "4b", 0.5, 0.5, 0.5], ["F", "24e", 0.2529, 0, 0]], "relaxed_in": "r²SCAN", "starting_structure": "a calculated one from the Open Quantum Materials Database"}, "values": {"band_gap_eV": 3.54, "gap_type": "indirect, but nearly direct", "valence_top_at": "W", "conduction_bottom_at": "Γ", "least_direct_gap_eV": 3.56, "least_direct_gap_at": "Γ", "band_gap_with_spin_orbit_eV": null, "sizes_of_the_largest_moments_within_atomic_spheres_μB": {"Pa": 0.79}}, "ground_state": {"method": "r²SCAN", "program": "dft", "energy_above_hull_meV_per_atom": 46, "band_gap_eV": 1.89, "band_gap_with_spin_orbit_eV": 1.53, "magnetic_order": "ferromagnetic", "kind_of_order_is_decided_in_this_method": false}, "notes_on_the_results": {"notes": ["Both edges belong to the majority spin.", "HSE06 with spin–orbit coupling isn't set up here for magnets. The change that the coupling makes in r²SCAN would leave a gap of 3.19 eV, but what it does to this partly filled shell there needn't hold in HSE06.", "The remaining notes are on the crystal's structure and ground state.", "The ground state's moments on protactinium are the spins alone, without the orbital moments that spin–orbit coupling brings. The real moments on protactinium, and their order, may be quite different, or they may vanish.", "The magnetic order is undecided, since the lowest states are too close to rank with confidence."]}, "run_times": {"this_property": ["HSE06 single point with band energies, 2 runs (8 atoms, 4×4×4 k-mesh, bands at 1 k-point, spin-polarised): 22 to 36 s each on 16 vCPUs (Intel Xeon 6975P-C).", "PBEsol+U single point, 2 runs (8 atoms, 16 k-points, spin-polarised): 5 s each on 4 vCPUs (Intel Xeon).", "PBEsol+U search for the lowest filling of the orbitals (8 atoms, 16 k-points, spin-polarised, light settings): 4 s on 4 vCPUs (Intel Xeon 6975P-C).", "Together these used 16 vCPU-minutes."]}}